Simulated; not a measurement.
{"formula": "ZnMnScS4", "space_group": "Imma", "property": "magnetic moments under pressure", "method": {"name": "r²SCAN, from cells of slightly less and more volume with the shape and atoms relaxed, at 0 K", "program": "dft", "known_error": "In our tests of r²SCAN on three strongly magnetic metals, the net moment's fall with pressure was within 12% of the measured one in two of them, but three times too small in YFe₂, and in 29 crystals whose d ln m/d ln V was 1 or more, another meta-GGA found no magnetic order in half, and typically differed by a factor of two in the rest."}, "notes": ["The remaining notes are on the crystal's structure and ground state.", "Without a U, r²SCAN can turn an insulating sulfide or selenide with moments into a metal, as r²SCAN did GaV₄S₈ in our tests, though most such metals had no gap in HSE06 either.", "r²SCAN can give a metal moments that are too large, or that the real one lacks, and can choose the wrong order."], "caution": "Some of these results are doubtful; see the notes after them.", "values": {"log_moment_slope_with_log_volume": 0.38, "hydrostatic_bulk_modulus_GPa": 81.5}, "structure": {"cell": {"a": 7.368, "b": 7.365, "c": 10.079}, "sites": [["Zn", "4e", 0, 0.25, 0.6268], ["Mn", "4a", 0, 0, 0], ["Sc", "4c", 0.25, 0.25, 0.25], ["S", "8h", 0, 0.0089, 0.239], ["S", "8i", 0.2316, 0.25, 0.9976]], "relaxed_in": "r²SCAN", "starting_structure": "a calculated one from the Alexandria database"}, "ground_state": {"method": "r²SCAN", "program": "dft", "energy_above_hull_meV_per_atom": 50, "magnetic_order": "ferromagnetic"}, "notes_on_the_results": {"notes": ["With 2% less and more volume (steps of 0.02 in ln V), and the shape and atoms relaxed, in the same magnetic order, the pressure changes by +1.70 and −1.56 GPa, which is a bulk modulus of 81.5 GPa. Each 1% of volume changes a by 0.32%, b by 0.32% and c by 0.36%.", "The integral of the spin density's size, which is 0.64 μB per atom, changes by −0.75% when squeezed and by +0.77% when stretched, so d ln m/d ln V is 0.38. The net moment doesn't change.", "In this method a strain lowers the structure's energy, so it is mechanically unstable, and these results are for it with its symmetry kept."]}, "run_times": {"this_property": ["r²SCAN relaxation in a fixed cell, 8 runs (14 atoms, 7×7×7 k-mesh, spin-polarised): from 21 s (2 steps) to 40 s (3 steps) on 16 vCPUs (AMD EPYC), summing to 3.6 min."]}}